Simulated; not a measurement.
{"formula": "EuBi3O4Cl3", "space_group": "I4mm", "property": "relaxed structure and formation energy", "method": {"name": "r²SCAN+rVV10", "program": "dft", "known_error": "On layered crystals in our tests, it missed measured formation enthalpies by 0.08 eV per atom and volumes by 1.9% on average. Its competing phases and elements may have used any of our builds. Put on one zero, their energies agreed within 0.13 meV per atom in nine of ten, but about one magnetic run in fifty ended in another state."}, "notes": ["A learned potential took the relaxation's first steps, and DFT finished it. No distortion of lower symmetry was looked for, except any that an order of spins or orbitals brings, so the crystal may be unstable against one.", "The hull is built from a list of measured and predicted phases of these elements, in the same method. Most of those were relaxed by a learned potential and then loosely by DFT, which in a few left the potential's cell as it was.", "Without spin–orbit coupling, which lowers free atoms of Tl, Pb, Bi and Po, the cohesive energy is too high.", "The states at the Fermi level are averaged over about 0.1 eV.", "A label such as Bi1 counts that element's sites, in the structure's order.", "Our list of phases has no other structure of this formula, so none was compared.", "r²SCAN puts Eu's filled 4f levels too high, which narrows the gap of a compound of divalent Eu or closes it, and its volume can be 5% too small.", "Without a U, r²SCAN+rVV10 can turn an insulating oxide or halide with moments into a metal."], "caution": "Some of these results are doubtful; see the notes after them.", "values": {"formation_energy_eV_per_atom": -1.874, "energy_above_hull_meV_per_atom": 11, "cohesive_energy_eV_per_atom": 4.18, "band_gap_eV": 0.0, "states_at_fermi_level_per_eV_per_atom": 0.4, "unenhanced_sommerfeld_coefficient_mJ_per_K2_per_mol_of_atoms": 0.95, "density_g_per_cm3": 7.71, "volume_Å3_per_atom": 18.58, "magnetic_order": "ferromagnetic", "kind_of_order_is_decided_in_this_method": false, "net_moment_μB_per_formula_unit": 6.67, "formation_energy_with_spin_orbit_eV_per_atom": -1.766, "band_gap_with_spin_orbit_eV": 0.0, "states_at_fermi_level_with_spin_orbit_per_eV_per_atom": 0.49, "dimensions_of_bonding": 2, "is_polar": true, "nearest_neighbours_Å": {"Bi–O": 2.22, "Eu–O": 2.43, "Eu–Cl": 3.04, "Bi–Cl": 3.07}, "neighbours": {"Eu": "4 O at 2.43 Å and 5 Cl (4 at 3.04 and 1 at 3.24 Å)", "Bi1": "4 O at 2.29 Å and 4 Cl at 3.19 Å [1 more Cl at 3.70 Å]", "Bi2": "4 O at 2.22 Å and 5 Cl (4 at 3.55 and 1 at 3.61 Å)", "Bi3": "4 O at 2.34 Å and 5 Cl (4 at 3.07 and 1 at 3.33 Å) [1 more Cl at 3.97 Å]", "O1": "4 Bi (2 at 2.29 and 2 at 2.34 Å)", "O2": "2 Bi at 2.22 Å and 2 Eu at 2.43 Å", "Cl1": "4 Bi at 3.07 Å and 1 Eu at 3.24 Å", "Cl2": "4 Eu at 3.04 Å and 1 Bi at 3.33 Å", "Cl3": "8 Bi (4 at 3.19 and 4 at 3.55 Å)"}, "shortest_distances_of_other_pairs_Å": {"Eu–Bi": 3.69, "Bi–Bi": 3.7, "Eu–Eu": 3.95}, "lowest_mixture_of_other_formulas": [{"formula": "EuBi2O4Cl", "space_group": "P4/mmm", "share_of_atoms": 0.446, "formation_energy_eV_per_atom": -2.095, "structure_is_from": "the Materials Project"}, {"formula": "BiOCl", "space_group": "P4/nmm", "share_of_atoms": 0.422, "formation_energy_eV_per_atom": -1.504, "structure_is_from": "the Materials Project"}, {"formula": "Eu6Cl13", "space_group": "C2/c", "share_of_atoms": 0.111, "formation_energy_eV_per_atom": -2.831, "structure_is_by_analogy": true}, {"formula": "Bi", "share_of_atoms": 0.021}], "energy_above_that_mixture_meV_per_atom": 11}, "structure": {"cell": {"a": 3.949, "c": 26.212}, "sites": [["Eu", "2a", 0, 0, 0], ["Bi", "2a", 0, 0, 0.2649], ["Bi", "2a", 0, 0, 0.4079], ["Bi", "2a", 0, 0, 0.6725], ["O", "4b", 0, 0.5, 0.2204], ["O", "4b", 0, 0.5, 0.4462], ["Cl", "2a", 0, 0, 0.1237], ["Cl", "2a", 0, 0, 0.5455], ["Cl", "2a", 0, 0, 0.824]], "relaxed_in": "r²SCAN+rVV10", "before_relaxation": {"source": "a calculated one, made by putting other elements into a structure from the Materials Project or the Crystallography Open Database and relaxing it with the learned potential PET-OMat", "space_group": "I4mm", "cell": {"a": 3.973, "c": 27.651}, "sites": [["Eu", "2a", 0, 0, 0], ["Bi", "2a", 0, 0, 0.2652], ["Bi", "2a", 0, 0, 0.4109], ["Bi", "2a", 0, 0, 0.6749], ["O", "4b", 0, 0.5, 0.2216], ["O", "4b", 0, 0.5, 0.4484], ["Cl", "2a", 0, 0, 0.1267], ["Cl", "2a", 0, 0, 0.5457], ["Cl", "2a", 0, 0, 0.822]]}}, "notes_on_the_results": {"notes": ["The values with spin–orbit coupling rest on a further run, with no atom moved and the spins started along c. All the others leave it out. In our tests on four compounds of Pb, formation energies lay 0.12 eV per atom below measured enthalpies on average without the coupling, and 0.03 below with it. The coupling's change in the states at the Fermi level is only rough, above all near a band's edge, since its tetrahedra aren't corrected for the bands' curvature.", "Through its 4 O and 5 Cl, Eu shares faces with 4 Eu and 4 Bi, edges with 4 Bi, and corners with 4 Eu. Through its 4 O and 4 Cl, Bi1 shares faces with 5 Bi, edges with 8 Bi, and corners with 8 Bi. Through its 4 O and 5 Cl, Bi2 shares faces with 4 Eu and 5 Bi, edges with 4 Bi, and corners with 9 Bi. Through its 4 O and 5 Cl, Bi3 shares faces with 4 Bi, edges with 4 Eu and 4 Bi, and corners with 5 Bi.", "The strongest bonds, judged by their lengths, form layers, and the shortest contact between those is Bi–Cl at 3.55 Å.", "The formation energy is relative to distorted bcc Eu (antiferromagnetic in r²SCAN+rVV10), rhombohedral Bi, O₂ molecules and Cl₂ molecules.", "The magnetic order is undecided, since the lowest states are too close to rank with confidence.", "r²SCAN+rVV10 can choose the wrong magnetic order in a metal."]}, "run_times": {"relaxation_and_ground_state": ["r²SCAN+rVV10 single point, 6 runs (11 atoms, spin-polarised): from 20 s (49 k-points) to 56 s (128 k-points, light settings) on 4 vCPUs (Intel Xeon), summing to 4.0 min.", "r²SCAN+rVV10 single point, 7 runs (spin-polarised, light settings): from 14 s (11 atoms, 288 k-points) to 72 s (44 atoms, 72 k-points) on 16 vCPUs (Intel Xeon), summing to 3.2 min.", "r²SCAN+rVV10 relaxation, 5 runs (spin-polarised): from 31 s (11 atoms, 484 k-points, 4 steps) to 5.4 min (44 atoms, 144 k-points, 5 steps) on 16 vCPUs (Intel Xeon), summing to 9.3 min.", "r²SCAN+rVV10 single point with band energies (11 atoms, 576 k-points, bands at 119 k-points, spin-polarised): 67 s on 16 vCPUs (Intel Xeon).", "r²SCAN+rVV10 single point with density of states (11 atoms, 144 k-points, 1,152-point k-mesh for the density of states, spin-polarised): 22 s on 16 vCPUs (Intel Xeon).", "r²SCAN+rVV10+SOC single point with density of states (11 atoms, 144 k-points, 1,152-point k-mesh for the density of states): 72 s on 16 vCPUs (Intel Xeon).", "Together these used 4.3 vCPU-hours."]}}